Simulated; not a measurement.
{"material": "monolayer SnS₂ on 1T-TaS₂", "family": "contacts to monolayer semiconductors", "design": {"channel": "SnS2", "contact": "1T-TaS2", "face": null}, "system": "monolayer SnS₂ on 1T-TaS₂", "channel": "SnS₂", "contact": "1T-TaS₂", "contact_structure": "1T", "contact_face": "(0001)", "method": "One unstrained sheet on a slab of the contact, relaxed in r²SCAN+rVV10 by our DFT code, with 0.1 eV of Gaussian smearing, from a structure that the learned potential PET-MAD had chosen and relaxed. The free sheet's HSE06 band edges, with spin–orbit shifts from r²SCAN in VASP, are placed by the electrostatic potential at the sheet's innermost atoms. The values are the cells' weighted mean.", "check_against_measurements": {"summary": "Against published spectra of 18 monolayers on clean conductors (such as those of Bruix et al.), hole barriers were 0.20 eV off (root mean square, and 0.64 at worst), and the change from one channel to another 0.13 eV off, while three monolayer transistors' electron barriers (Xing et al. and Liu et al.) were 0.16 to 0.63 eV under the calculated ones. The change from one contact to another is much less sure: in those spectra it was 0.23 eV off, no better than predicting no change (0.20), and in devices, mostly of thicker flakes that were calculated as one sheet, it was 0.34 eV off against 0.42, a gain that rests on one laboratory's series, with only 5 of 14 large calculated changes measured at half their size or more. One more measured contact gave no result, as its relaxation didn't settle. A later comparison, with one spectrum each of MoSSe, WSSe, PtTe₂, phosphorene, arsenene and PbI₂ (such as that of Sakano et al.), was worse: their hole barriers were 0.38 eV off (0.73 for phosphorene), and a change of channel 0.41 eV, against 0.73 for predicting none. Beyond those, only the dichalcogenides of Mo and W, PtSe₂, InSe and GaSe were compared. The other properties, the metallic compounds and most of the other contacts weren't.", "properties": {"electron barrier": {"bar": "missed, with an error of 0.23 eV in a change of contact in spectra, against 0.20 for predicting no change, though it met the bar in devices and, over all the spectra, for a change of channel", "least_change_taken_as_resolved": "0.45 eV"}, "hole barrier": {"bar": "missed, with an error of 0.23 eV in a change of contact in spectra, against 0.20 for predicting no change, though it met the bar in devices and, over all the spectra, for a change of channel", "least_change_taken_as_resolved": "0.45 eV"}}, "failed": {"a barrier's change between two contacts, against spectra": "an error in a change of 0.23 eV, against a bar of 0.40 and 0.20 for predicting no change, though it beat that against devices"}}, "limits": "This is an ideal, clean and static contact to an undoped sheet, unlike a metal that is evaporated straight onto one. The free sheet's edges are moved rigidly, which leaves out the contact's screening of the gap and the mixing of their states. Barriers read from transistors can be far lower. Only pure Fe, Co and Ni have spin, and no charge density wave is looked for, though a contact's free top layer can relax into one. The sheet can shift one thin slab's work function by up to about 0.3 eV.", "definitions": "The electron barrier is the sheet's conduction edge less the Fermi level, and the hole barrier the Fermi level less its valence edge. The spacing is between the two facing planes of atoms. The work of separation parts the two without letting either relax.", "free_sheet": {"structure": "1T", "lattice_A": [3.655, 3.655], "ionisation_energy_eV": 7.399, "electron_affinity_eV": 4.935}, "values": {"electron_barrier_eV": 0.343, "hole_barrier_eV": 2.121, "work_function_of_slab_underside_eV": 5.189, "vacuum_level_change_on_adding_sheet_eV": 0.091, "rigid_work_of_separation_J_per_m2": 0.243, "spacing_between_outer_planes_A": 3.302}, "cells": [{"contact_thickness": "2 layers", "contact_strains": [-0.0034, -0.0034], "area_A2": 185.13, "weight": 1, "values": {"electron_barrier_eV": 0.343, "hole_barrier_eV": 2.121, "work_function_of_slab_underside_eV": 5.189, "vacuum_level_change_on_adding_sheet_eV": 0.091, "rigid_work_of_separation_J_per_m2": 0.243, "spacing_between_outer_planes_A": 3.302}, "largest_force_eV_per_A": 0.01, "structure_from_learned_potential": {"cell_A": [[14.621, 0.0, 0.0], [-7.31, 12.662, 0.0], [0.0, 0.0, 29.572]], "symbols": ["Sn", "S", "S", "Sn", "S", "S", "Sn", "S", "S", "Sn", "S", "S", "Sn", "S", "S", "Sn", "S", "S", "Sn", "S", "S", "Sn", "S", "S", "Sn", "S", "S", "Sn", "S", "S", "Sn", "S", "S", "Sn", "S", "S", "Sn", "S", "S", "Sn", "S", "S", "Sn", "S", "S", "Sn", "S", "S", "S", "S", "S", "S", "S", "S", "S", "S", "S", "S", "S", "S", "S", "S", "S", "S", "S", "S", "S", "Ta", "Ta", "Ta", "Ta", "Ta", "Ta", "Ta", "Ta", "Ta", "Ta", "Ta", "Ta", "Ta", "Ta", "Ta", "Ta", "Ta", "Ta", "Ta", "S", "S", "S", "S", "S", "S", "S", "S", "S", "S", "S", "S", "S", "S", "S", "S", "S", "S", "S", "S", "S", "S", "S", "S", "S", "S", "S", "S", "S", "S", "S", "S", "S", "S", "S", "S", "S", "S", "Ta", "Ta", "Ta", "Ta", "Ta", "Ta", "Ta", "Ta", "Ta", "Ta", "Ta", "Ta", "Ta", "Ta", "Ta", "Ta", "Ta", "Ta", "Ta", "S", "S", "S", "S", "S", "S", "S", "S", "S", "S", "S", "S", "S", "S", "S", "S", "S", "S", "S"], "positions_A": [[0.478, 0.124, 21.1], [0.476, 2.234, 22.565], [2.307, 1.17, 19.632], [-1.345, 3.288, 21.095], [-1.348, 5.398, 22.567], [0.485, 4.349, 19.628], [-3.176, 6.457, 21.111], [-3.177, 8.567, 22.572], [-1.355, 7.515, 19.63], [-5.003, 9.621, 21.109], [-5.005, 11.73, 22.572], [-3.172, 10.674, 19.632], [4.135, 0.123, 21.111], [4.137, 2.238, 22.567], [5.954, 1.186, 19.623], [2.308, 3.29, 21.106], [2.307, 5.402, 22.568], [4.128, 4.345, 19.627], [0.479, 6.456, 21.103], [0.481, 8.57, 22.56], [2.309, 7.502, 19.623], [-1.348, 9.623, 21.098], [-1.338, 11.736, 22.558], [0.476, 10.67, 19.605], [7.794, 0.125, 21.073], [7.795, 2.233, 22.545], [9.618, 1.18, 19.59], [5.964, 3.294, 21.094], [5.962, 5.4, 22.562], [7.786, 4.351, 19.608], [4.136, 6.457, 21.1], [4.13, 8.569, 22.558], [5.972, 7.514, 19.626], [2.304, 9.622, 21.085], [2.305, 11.737, 22.541], [4.134, 10.67, 19.617], [11.444, 0.129, 21.073], [11.438, 2.23, 22.545], [13.282, 1.183, 19.608], [9.616, 3.288, 21.074], [9.614, 5.389, 22.559], [11.455, 4.35, 19.625], [7.792, 6.455, 21.1], [7.788, 8.567, 22.569], [9.615, 7.509, 19.633], [5.964, 9.623, 21.102], [5.952, 11.737, 22.555], [7.792, 10.681, 19.628], [-4.261, 11.323, 16.306], [-3.835, 8.042, 16.306], [-1.159, 9.965, 16.224], [1.516, 11.975, 16.182], [-0.768, 6.625, 16.264], [1.902, 8.637, 16.288], [4.619, 10.619, 16.194], [-0.332, 3.334, 16.295], [2.317, 5.341, 16.323], [4.973, 7.369, 16.254], [7.737, 9.313, 16.306], [0.053, 0.019, 16.226], [2.747, 2.03, 16.261], [5.379, 4.053, 16.289], [8.059, 6.038, 16.221], [5.738, 0.709, 16.196], [8.462, 2.714, 16.181], [11.215, 4.689, 16.195], [11.593, 1.326, 16.18], [-3.161, 9.804, 14.713], [-2.706, 6.622, 14.73], [0.027, 8.276, 14.718], [2.634, 10.266, 14.702], [0.474, 5.095, 14.724], [3.016, 7.059, 14.719], [5.947, 9.051, 14.727], [0.913, 1.899, 14.717], [3.444, 3.876, 14.721], [6.002, 5.852, 14.712], [8.915, 7.847, 14.709], [-6.13, 11.034, 14.71], [3.706, 0.349, 14.732], [6.42, 2.603, 14.706], [9.31, 4.638, 14.758], [-0.575, 11.747, 14.758], [9.628, 1.118, 14.753], [12.515, 3.147, 14.704], [5.532, 12.294, 14.757], [-2.346, 11.57, 13.163], [-1.904, 8.267, 13.18], [0.73, 10.22, 13.254], [3.478, 12.196, 13.298], [1.153, 6.867, 13.132], [3.878, 8.875, 13.227], [6.562, 10.857, 13.153], [1.578, 3.581, 13.132], [4.214, 5.586, 13.132], [6.96, 7.533, 13.176], [-4.994, 9.563, 13.115], [1.89, 0.229, 13.18], [4.594, 2.221, 13.232], [7.335, 4.271, 13.254], [10.04, 6.259, 13.16], [7.673, 0.909, 13.3], [10.422, 2.915, 13.299], [-1.524, 4.927, 13.23], [13.507, 1.53, 13.253], [-4.232, 11.329, 10.04], [-3.848, 7.997, 10.04], [-1.154, 9.996, 10.04], [1.539, 11.996, 10.04], [-0.77, 6.664, 10.04], [1.924, 8.664, 10.04], [4.617, 10.663, 10.04], [-0.385, 3.332, 10.04], [2.308, 5.331, 10.04], [5.002, 7.331, 10.04], [7.695, 9.33, 10.04], [0.0, 0.0, 10.04], [2.693, 1.999, 10.04], [5.387, 3.998, 10.04], [8.08, 5.998, 10.04], [5.771, 0.666, 10.04], [8.465, 2.666, 10.04], [11.158, 4.665, 10.04], [11.543, 1.333, 10.04], [-3.078, 9.774, 8.525], [-2.693, 6.442, 8.525], [0.0, 8.441, 8.525], [2.693, 10.441, 8.525], [0.385, 5.109, 8.525], [3.078, 7.108, 8.525], [5.771, 9.108, 8.525], [0.77, 1.777, 8.525], [3.463, 3.776, 8.525], [6.156, 5.776, 8.525], [8.849, 7.775, 8.525], [-6.156, 11.107, 8.525], [3.848, 0.444, 8.525], [6.541, 2.444, 8.525], [9.234, 4.443, 8.525], [-0.385, 11.773, 8.525], [9.619, 1.111, 8.525], [12.312, 3.11, 8.525], [5.387, 12.44, 8.525], [-2.309, 11.551, 7.0], [-1.924, 8.219, 7.0], [0.77, 10.218, 7.0], [3.463, 12.218, 7.0], [1.154, 6.886, 7.0], [3.848, 8.886, 7.0], [6.541, 10.885, 7.0], [1.539, 3.554, 7.0], [4.232, 5.554, 7.0], [6.926, 7.553, 7.0], [-5.002, 9.552, 7.0], [1.924, 0.222, 7.0], [4.617, 2.221, 7.0], [7.31, 4.221, 7.0], [10.004, 6.22, 7.0], [7.695, 0.889, 7.0], [10.388, 2.888, 7.0], [-1.539, 4.887, 7.0], [13.466, 1.555, 7.0]]}, "structure_after_dft": {"cell_A": [[14.621, 0.0, 0.0], [-7.31, 12.662, 0.0], [0.0, 0.0, 29.572]], "symbols": ["Sn", "S", "S", "Sn", "S", "S", "Sn", "S", "S", "Sn", "S", "S", "Sn", "S", "S", "Sn", "S", "S", "Sn", "S", "S", "Sn", "S", "S", "Sn", "S", "S", "Sn", "S", "S", "Sn", "S", "S", "Sn", "S", "S", "Sn", "S", "S", "Sn", "S", "S", "Sn", "S", "S", "Sn", "S", "S", "S", "S", "S", "S", "S", "S", "S", "S", "S", "S", "S", "S", "S", "S", "S", "S", "S", "S", "S", "Ta", "Ta", "Ta", "Ta", "Ta", "Ta", "Ta", "Ta", "Ta", "Ta", "Ta", "Ta", "Ta", "Ta", "Ta", "Ta", "Ta", "Ta", "Ta", "S", "S", "S", "S", "S", "S", "S", "S", "S", "S", "S", "S", "S", "S", "S", "S", "S", "S", "S", "S", "S", "S", "S", "S", "S", "S", "S", "S", "S", "S", "S", "S", "S", "S", "S", "S", "S", "S", "Ta", "Ta", "Ta", "Ta", "Ta", "Ta", "Ta", "Ta", "Ta", "Ta", "Ta", "Ta", "Ta", "Ta", "Ta", "Ta", "Ta", "Ta", "Ta", "S", "S", "S", "S", "S", "S", "S", "S", "S", "S", "S", "S", "S", "S", "S", "S", "S", "S", "S"], "positions_A": [[0.479, 0.124, 20.973], [0.48, 2.236, 22.435], [2.305, 1.168, 19.507], [-1.346, 3.289, 20.968], [-1.347, 5.401, 22.437], [0.48, 4.35, 19.5], [-3.177, 6.457, 20.976], [-3.181, 8.564, 22.44], [-1.354, 7.517, 19.506], [-5.003, 9.62, 20.968], [-5.0, 11.725, 22.439], [-3.163, 10.669, 19.504], [4.135, 0.121, 20.976], [4.134, 2.234, 22.437], [5.959, 1.185, 19.505], [2.308, 3.29, 20.969], [2.307, 5.399, 22.439], [4.13, 4.342, 19.501], [0.48, 6.454, 20.969], [0.482, 8.564, 22.435], [2.314, 7.504, 19.501], [-1.346, 9.62, 20.974], [-1.339, 11.734, 22.433], [0.48, 10.669, 19.491], [7.794, 0.122, 20.955], [7.795, 2.232, 22.426], [9.618, 1.179, 19.479], [5.962, 3.29, 20.968], [5.962, 5.398, 22.436], [7.785, 4.346, 19.492], [4.135, 6.454, 20.97], [4.136, 8.565, 22.436], [5.972, 7.512, 19.506], [2.307, 9.619, 20.968], [2.306, 11.736, 22.425], [4.132, 10.67, 19.504], [11.445, 0.127, 20.954], [11.442, 2.23, 22.426], [13.278, 1.182, 19.49], [9.615, 3.287, 20.956], [9.617, 5.391, 22.434], [11.452, 4.345, 19.506], [7.79, 6.454, 20.974], [7.793, 8.571, 22.44], [9.607, 7.503, 19.504], [5.966, 9.621, 20.974], [5.956, 11.735, 22.432], [7.79, 10.687, 19.502], [-4.245, 11.313, 16.29], [-3.854, 8.023, 16.29], [-1.187, 9.942, 16.173], [1.528, 11.968, 16.104], [-0.776, 6.613, 16.208], [1.898, 8.626, 16.218], [4.628, 10.65, 16.138], [-0.33, 3.333, 16.224], [2.312, 5.336, 16.363], [4.962, 7.37, 16.205], [7.724, 9.331, 16.294], [0.072, 0.001, 16.174], [2.749, 2.023, 16.203], [5.368, 4.047, 16.221], [8.052, 6.062, 16.174], [5.756, 0.67, 16.138], [8.448, 2.7, 16.106], [11.171, 4.682, 16.138], [11.582, 1.338, 16.107], [-3.209, 9.752, 14.666], [-2.727, 6.615, 14.692], [0.011, 8.294, 14.66], [2.684, 10.244, 14.644], [0.538, 5.133, 14.689], [3.023, 6.97, 14.688], [5.944, 9.061, 14.693], [0.896, 1.865, 14.66], [3.372, 3.903, 14.688], [6.026, 5.847, 14.661], [8.896, 7.907, 14.667], [-6.066, 11.005, 14.667], [3.72, 0.329, 14.691], [6.378, 2.559, 14.645], [9.245, 4.644, 14.69], [-0.552, 11.685, 14.69], [9.624, 1.118, 14.665], [12.498, 3.201, 14.647], [5.557, 12.34, 14.691], [-2.353, 11.544, 13.123], [-1.918, 8.269, 13.129], [0.76, 10.206, 13.183], [3.486, 12.19, 13.233], [1.164, 6.878, 13.075], [3.89, 8.825, 13.186], [6.578, 10.852, 13.121], [1.549, 3.57, 13.076], [4.223, 5.558, 13.075], [6.967, 7.532, 13.129], [-4.998, 9.555, 13.018], [1.885, 0.205, 13.13], [4.546, 2.224, 13.187], [7.307, 4.243, 13.184], [10.022, 6.272, 13.122], [7.661, 0.892, 13.233], [10.411, 2.926, 13.233], [-1.5, 4.955, 13.187], [13.49, 1.555, 13.184], [-4.232, 11.329, 10.206], [-3.848, 7.997, 10.206], [-1.154, 9.996, 10.206], [1.539, 11.996, 10.206], [-0.77, 6.664, 10.206], [1.924, 8.664, 10.206], [4.617, 10.663, 10.206], [-0.385, 3.332, 10.206], [2.308, 5.331, 10.206], [5.002, 7.331, 10.206], [7.695, 9.33, 10.206], [0.0, 0.0, 10.206], [2.693, 1.999, 10.206], [5.387, 3.998, 10.206], [8.08, 5.998, 10.206], [5.771, 0.666, 10.206], [8.465, 2.666, 10.206], [11.158, 4.665, 10.206], [11.543, 1.333, 10.206], [-3.078, 9.774, 8.684], [-2.693, 6.442, 8.684], [0.0, 8.441, 8.684], [2.693, 10.441, 8.684], [0.385, 5.109, 8.684], [3.078, 7.108, 8.684], [5.771, 9.108, 8.684], [0.77, 1.777, 8.684], [3.463, 3.776, 8.684], [6.156, 5.776, 8.684], [8.849, 7.775, 8.684], [-6.156, 11.107, 8.684], [3.848, 0.444, 8.684], [6.541, 2.444, 8.684], [9.234, 4.443, 8.684], [-0.385, 11.773, 8.684], [9.619, 1.111, 8.684], [12.312, 3.11, 8.684], [5.387, 12.44, 8.684], [-2.309, 11.551, 7.158], [-1.924, 8.219, 7.158], [0.77, 10.218, 7.158], [3.463, 12.218, 7.158], [1.154, 6.886, 7.158], [3.848, 8.886, 7.158], [6.541, 10.885, 7.158], [1.539, 3.554, 7.158], [4.232, 5.554, 7.158], [6.926, 7.553, 7.158], [-5.002, 9.552, 7.158], [1.924, 0.222, 7.158], [4.617, 2.221, 7.158], [7.31, 4.221, 7.158], [10.004, 6.22, 7.158], [7.695, 0.889, 7.158], [10.388, 2.888, 7.158], [-1.539, 4.887, 7.158], [13.466, 1.555, 7.158]]}}], "notes_on_the_results": {"notes": ["the contact's top layer has distorted, by up to 0.20 Å, as in a charge density wave that fits this cell or by the sheet's pull, while the slab's bottom was held flat, so the barriers and the step in the vacuum level include any change that this makes in the contact"]}, "run_times": ["starting structure from the learned potential PET-MAD (162 atoms): 146 s on 16 vCPUs (AMD EPYC).", "r²SCAN+rVV10 relaxation in our DFT code (162 atoms): 1,802 s on 60 vCPUs (Intel Xeon).", "r²SCAN+rVV10 single point in our DFT code (162 atoms): 147 s on 60 vCPUs (AMD EPYC).", "r²SCAN+rVV10 single points on the whole and its two parts in our DFT code (162 atoms): 447 s on 60 vCPUs (Intel Xeon)."]}